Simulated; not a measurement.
{"formula": "Fe3Ir", "space_group": "P6_3/mmc", "property": "relaxed structure and formation energy", "method": {"name": "r²SCAN", "program": "dft", "known_error": "On magnetic metals in our tests, it missed measured formation enthalpies by 0.08 eV per atom and volumes by 2% on average. Its competing phases and elements may have used any of our builds. Put on one zero, their energies agreed within 0.13 meV per atom in nine of ten, but about one magnetic run in fifty ended in another state."}, "notes": ["A learned potential took the relaxation's first steps, and DFT finished it. No distortion of lower symmetry was looked for, except any that an order of spins or orbitals brings, so the crystal may be unstable against one.", "The values with spin–orbit coupling rest on a further run, with no atom moved and the spins started along c. All the others leave it out.", "The hull is built from a list of measured and predicted phases of these elements, in the same method. Most of those were relaxed by a learned potential and then loosely by DFT, which in a few left the potential's cell as it was.", "In our tests the cohesive energies of 22 transition metals missed by 0.4 eV per atom on average, and a compound carries its elements' errors in proportion.", "The states at the Fermi level are averaged over about 0.1 eV.", "The formation energy is relative to ferromagnetic bcc Fe and fcc Ir.", "r²SCAN puts the magnetic metals Cr, Fe and Co too low in energy beside many of their compounds, so one that has been made can seem unstable, most of all where that element is among its competing phases. In our tests, the formation energies of CoSb, Co₂P, Zr₂Co, HfCo₂, FeGe, FeSi and Cr₃Si lay about 0.1 to 0.2 eV per atom above measured ones, but those of Pt's alloys with Cr or Fe (CrPt₃, FePt, FePt₃ and Fe₃Pt) lay about as far below.", "r²SCAN can give a metal moments that are too large, or that the real one lacks, and can choose the wrong order."], "caution": "Some of these results are doubtful; see the notes after them.", "values": {"formation_energy_eV_per_atom": 0.004, "energy_above_hull_meV_per_atom": 167, "cohesive_energy_eV_per_atom": 5.28, "band_gap_eV": 0.0, "states_at_fermi_level_per_eV_per_atom": 0.75, "unenhanced_sommerfeld_coefficient_mJ_per_K2_per_mol_of_atoms": 1.76, "density_g_per_cm3": 11.89, "volume_Å3_per_atom": 12.56, "magnetic_order": "antiferromagnetic", "kind_of_order_is_decided_in_this_method": true, "net_moment_μB_per_formula_unit": 0.0, "formation_energy_with_spin_orbit_eV_per_atom": 0.003, "band_gap_with_spin_orbit_eV": 0.0, "states_at_fermi_level_with_spin_orbit_per_eV_per_atom": 0.76, "dimensions_of_bonding": 3, "is_polar": false, "nearest_neighbours_Å": {"Fe–Fe": 2.58, "Fe–Ir": 2.59}, "neighbours": {"Fe": "8 Fe (2 at 2.58, 2 at 2.61 and 4 at 2.63 Å) and 4 Ir (2 at 2.59 and 2 at 2.62 Å) [anticuboctahedron]", "Ir": "12 Fe (6 at 2.59 and 6 at 2.62 Å) [anticuboctahedron]"}, "shortest_distances_of_other_pairs_Å": {"Ir–Ir": 3.69}, "lowest_mixture_of_other_formulas": [{"formula": "Fe13Ir3", "space_group": "P4/mmm", "share_of_atoms": 0.8, "formation_energy_eV_per_atom": -0.133, "structure_is_by_analogy": true}, {"formula": "FeIr", "space_group": "Pm-3m", "share_of_atoms": 0.2, "formation_energy_eV_per_atom": -0.2, "structure_is_by_analogy": true}], "energy_above_that_mixture_meV_per_atom": 150}, "structure": {"cell": {"a": 5.188, "c": 4.31}, "sites": [["Fe", "6h", 0.8323, 0.6646, 0.25], ["Ir", "2c", "1/3", "2/3", 0.25]], "relaxed_in": "r²SCAN", "before_relaxation": {"source": "a calculated one from the Open Quantum Materials Database", "space_group": "P6_3/mmc", "cell": {"a": 5.089, "c": 4.001}, "sites": [["Fe", "6h", 0.8405, 0.681, 0.25], ["Ir", "2c", "1/3", "2/3", 0.25]]}}, "notes_on_the_results": {"notes": ["The crystal lies 167 meV per atom above another structure of this formula, one built by analogy with a form of Fe₃Co, in space group P4/mmm. That structure has a formation energy of −0.164 eV per atom and 12.7 Å³ per atom, and is listed with 4 atoms in its primitive cell. On its own mesh of k-points, that structure's gap is zero in r²SCAN.", "The relaxed crystal is itself among the listed phases, one built by analogy with a form of Mn₃Ir.", "In its magnetic order, a distortion strains the crystal by up to 2.3% and shifts atoms by up to 0.05 Å, which is averaged out in the structure that is given."]}, "run_times": {"relaxation_and_ground_state": ["The learned potential PET-OMat, first guess at the structure, which DFT may not use (8 atoms): 9 s on 4 vCPUs (Intel Xeon).", "r²SCAN single point, 13 runs (8 atoms): from 6 s (576 k-points, light settings) to 30 s (576 k-points, spin-polarised, light settings) on 4 vCPUs, summing to 3.6 min.", "r²SCAN single point, 12 runs (16 atoms, spin-polarised): from 7 s (320 k-points, light settings) to 49 s (448 k-points) on 16 vCPUs, summing to 3.3 min.", "r²SCAN relaxation, 8 runs (spin-polarised): from 6 s (8 atoms, 441 k-points, 2 steps) to 36 s (16 atoms, 448 k-points, 5 steps) on 16 vCPUs, summing to 2.5 min.", "r²SCAN single point with band energies (16 atoms, 448 k-points, bands at 210 k-points, spin-polarised): 1.7 min on 16 vCPUs (Intel Xeon).", "r²SCAN single point with density of states (16 atoms, 108 k-points, 864-point k-mesh for the density of states, spin-polarised): 44 s on 16 vCPUs (AMD EPYC).", "r²SCAN+SOC single point with density of states (16 atoms, 108 k-points, 864-point k-mesh for the density of states): 1.8 min on 16 vCPUs (AMD EPYC).", "Together these used 2.9 vCPU-hours."]}}